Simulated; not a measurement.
{"formula": "YScNpO6", "space_group": "P-31c", "property": "effective masses", "method": {"name": "r²SCAN without spin–orbit coupling or phonons, as the bare bands' conductivity masses, averaged over each edge's carriers at 300 K", "program": "The DFT code and BoltzTraP2 26.3.1"}, "notes": ["A carrier's mass is the harmonic mean over directions.", "The distance to the next band is the least at one k-point, among the states within 0.1 eV of the edge.", "A density-of-states mass is that of one band with both spins which would hold as many carriers.", "The moments are held in their order, which a real crystal may have lost at 300 K. Another order, even of nearly the same energy, can halve or double a heavy mass.", "Values are capped at 50 mₑ. A heavier mass is only rough, and the interpolation's noise can make it far too light.", "In reality an actinide's 5f bands are much changed by spin–orbit coupling and by correlation, which are left out, so the figures for any edge that is made of them are only a rough guide.", "Coordinates of k are in the reciprocal axes of the conventional cell.", "The remaining notes are on the crystal's structure and ground state.", "A partly filled 5f shell has several states in r²SCAN, and a calculation can end in one that is up to 0.1 eV per atom above the lowest, with another gap and another ranking of the magnetic orders.", "The ground state's moments on neptunium are the spins alone, without the orbital moments that spin–orbit coupling brings. The real moments on neptunium, and their order, may be quite different, or they may vanish.", "r²SCAN puts the filled 5f levels of neptunium too high and the empty ones too low, so the real gap may be much wider than r²SCAN's, as it was by 1.5 to 2 eV in our tests of three dioxides.", "With spin–orbit coupling a gap in r²SCAN is usually too narrow, so it needn't be nearer the real one than the gap without.", "r²SCAN can choose the wrong magnetic order, or give one to a crystal that really has none."], "caution": "Some of these results are doubtful; see the notes after them.", "structure": {"cell": {"a": 5.489, "c": 9.483}, "sites": [["Y", "2b", 0, 0, 0], ["Sc", "2c", "1/3", "2/3", 0.25], ["Np", "2d", "2/3", "1/3", 0.25], ["O", "12i", 0.0067, 0.353, 0.6362]], "relaxed_in": "r²SCAN", "starting_structure": "a calculated one from the Alexandria database"}, "values": {"electron_mass_mₑ": 22, "electron_masses_by_direction_mₑ": {"in the ab plane": 18, "along c": 38}, "electron_density_of_states_mass_mₑ": 17, "effective_density_of_conduction_states_at_300_K_per_cm3": 1.8e+21, "conduction_bottom_at": "Γ", "distance_to_the_next_conduction_band_of_its_spin_eV": 0.0, "distance_to_the_conduction_bottom_of_the_other_spin_eV": 0.09, "hole_mass_mₑ": "over 50", "hole_masses_by_direction_mₑ": {"in the ab plane": "over 50", "along c": "over 50"}, "hole_density_of_states_mass_mₑ": 30, "effective_density_of_valence_states_at_300_K_per_cm3": 4.1e+21, "valence_top_at": "M", "distance_to_the_next_valence_band_of_its_spin_eV": 0.0, "distance_to_the_valence_top_of_the_other_spin_eV": 0.63}, "ground_state": {"method": "r²SCAN", "program": "dft", "energy_above_hull_meV_per_atom": 32, "magnetic_order": "ferromagnetic", "kind_of_order_is_decided_in_this_method": false}, "notes_on_the_results": {"notes": ["The conduction band comes within 0.02 eV of its bottom at a point near k = (0.29, 0, 0) too.", "The valence band comes within 0.02 eV of its top at a point near k = (0.29, 0, 0) too.", "Holes, whose edge lies at M: 130 mₑ in the ab plane and 94 along c, with a harmonic mean of 120. Their band comes within 0.02 eV of that edge at a point near k = (0.29, 0, 0), where the gap counts as direct. Their density-of-states mass, that of one band with both spins which would hold as many carriers as all their valleys do, is 29.7 mₑ. At the edge's own wavevector, the next band of its spin lies 0.02 eV lower. Among the states within 0.1 eV of the edge, that vertical distance falls to zero. The other spin's edge lies about 0.63 eV lower.", "HSE06 puts the conduction bottom near k = (0.29, 0, 0), so the electrons' masses may differ from these.", "HSE06 puts the valence top at Γ, so the holes' masses may differ from these.", "The gap of these bands, 2.14 eV, is well under HSE06's, 3.86, so their edges may be other states than the real ones, or have other shapes.", "The interpolation failed our checks on a uniform k-mesh of 320 points, so these masses are from one of 600, with any finer points near the band edges.", "The remaining notes are on the crystal's structure and ground state.", "The magnetic order is undecided, since the lowest states are too close to rank with confidence."], "on_the_method": {"known_error": "We have no test on magnets or on bands as narrow as its electrons' and holes', whose masses depend strongly on the functional, and whose real carriers often hop as small polarons."}}, "run_times": {"this_property": ["r²SCAN single point with band energies, 11 runs (18 atoms, 196 k-points, spin-polarised): from 26 s (bands at 1 k-point) to 94 s (bands at 320 k-points) on 16 vCPUs, summing to 10 min.", "BoltzTraP2, band interpolation and Boltzmann transport, 2 runs (18 atoms, 18 bands): 7 s (54 irreducible k-points) and 12 s (757 irreducible k-points) on 4 vCPUs (AMD EPYC).", "Together these used 2.7 vCPU-hours."]}}